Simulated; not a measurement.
{"series": "Core levels after adsorption of the hydrides of C, N, O and F on bare Si₀.₅Ge₀.₅(100), with buckled dimers (p(2×2))", "what_changes": "the element", "about": "These values are gathered from the members' own records, and the series may have further members that aren't given here. A pair of members is compared in the methods that have both. The methods disagree on it if two put it in opposite orders, each by more than any stated margin, and it's otherwise too close to tell if one is within that margin. Signs are counted likewise. A percentage is null where the mean size is within the margin. Agreement between methods doesn't show that they're right.", "quantities": [{"quantity": "shift of the named atom's line from the free molecule's, in eV", "methods_and_checks": ["Plane-wave PAW DFT in VASP 6.6.1, as the difference of total energies with and without a core hole, corrected on a surface for the hole's periodic images. Each functional takes the same structure, which r²SCAN+rVV10 in our DFT code relaxed, mostly from a learned potential's proposal. Each element's binding energies are tied to one measured line, so the functionals' agreement on their size shows little, and it's their changes between members that test them. The runs have a frozen core, and on our test molecules r²SCAN's 2p shifts of Al, Si, P and S were on average 6 to 7% larger than all-electron PySCF's, by up to 0.6 eV, and some metals' were off by as large a share or more. A small shift whose initial- and final-state parts nearly cancel can be off by a larger one. A member with unlike atoms of an element gives the sort that its note names. Unless the quantity names an element, that atom can be of another element from one member to the next, as the one that binds comes first. Outside metals each face has its own zero, its vacuum level, so a change of binding energy between faces includes that of their potentials, and spectra wouldn't show it as it stands. Members can differ in their site and coverage, and their own records have the known errors."], "members": [{"member": "NH3", "note": "1s of N in NH3, bonded to 3 H, and to Si of the surface; counted from free NH3's N bonded to 3 H", "r²SCAN": 1.23, "HSE06": 1.2, "PBEsol": 1.0}, {"member": "H2O", "note": "1s of O in H2O, bonded to 2 H, and to Si of the surface; counted from free H2O's O bonded to 2 H", "r²SCAN": 0.0, "HSE06": -0.05, "PBEsol": -0.24}], "agreement": {"margin": 0.1, "all methods": {"on_each_member's_sign": {"agree": 1, "disagree": 0, "too_close_to_tell": 1}, "on_each_pair's_order": {"agree": 1, "disagree": 0}}, "HSE06 against r²SCAN": {"on_each_member's_sign": {"agree": 1, "disagree": 0, "too_close_to_tell": 1}, "on_each_pair's_order": {"agree": 1, "disagree": 0}, "mean_difference": -0.04, "mean_absolute_difference_as_percent_of_the_mean_size": 6.5, "mean_absolute_difference_in_changes_between_members_as_percent_of_their_mean_size": 1.6}, "PBEsol against r²SCAN": {"on_each_member's_sign": {"agree": 1, "disagree": 0, "too_close_to_tell": 1}, "on_each_pair's_order": {"agree": 1, "disagree": 0}, "mean_difference": -0.235, "mean_absolute_difference_as_percent_of_the_mean_size": 38.2, "mean_absolute_difference_in_changes_between_members_as_percent_of_their_mean_size": 0.8}}}, {"quantity": "shift from the substrate's own line, of a surface atom that the species has changed, in eV", "methods_and_checks": ["Plane-wave PAW DFT in VASP 6.6.1, as the difference of total energies with and without a core hole, corrected on a surface for the hole's periodic images. Each functional takes the same structure, which r²SCAN+rVV10 in our DFT code relaxed, mostly from a learned potential's proposal. Each element's binding energies are tied to one measured line, so the functionals' agreement on their size shows little, and it's their changes between members that test them. The runs have a frozen core, and on our test molecules r²SCAN's 2p shifts of Al, Si, P and S were on average 6 to 7% larger than all-electron PySCF's, by up to 0.6 eV, and some metals' were off by as large a share or more. A small shift whose initial- and final-state parts nearly cancel can be off by a larger one. A member with unlike atoms of an element gives the sort that its note names. Unless the quantity names an element, that atom can be of another element from one member to the next, as the one that binds comes first. Outside metals each face has its own zero, its vacuum level, so a change of binding energy between faces includes that of their potentials, and spectra wouldn't show it as it stands. Members can differ in their site and coverage, and their own records have the known errors."], "members": [{"member": "NH3", "note": "2p3/2 of surface Si bonded to 2 Si and Ge, and to N of the species", "r²SCAN": 0.69, "HSE06": 0.72, "PBEsol": 0.64}, {"member": "H2O", "note": "2p3/2 of surface Si bonded to 2 Si and Ge, and to O of the species", "r²SCAN": 0.85, "HSE06": 0.91, "PBEsol": 0.77}], "agreement": {"margin": 0.1, "all methods": {"on_each_member's_sign": {"agree": 2, "disagree": 0}, "on_each_pair's_order": {"agree": 1, "disagree": 0}}, "HSE06 against r²SCAN": {"on_each_member's_sign": {"agree": 2, "disagree": 0}, "on_each_pair's_order": {"agree": 1, "disagree": 0}, "mean_difference": 0.045, "mean_absolute_difference_as_percent_of_the_mean_size": 5.8, "mean_absolute_difference_in_changes_between_members_as_percent_of_their_mean_size": 18.8}, "PBEsol against r²SCAN": {"on_each_member's_sign": {"agree": 2, "disagree": 0}, "on_each_pair's_order": {"agree": 1, "disagree": 0}, "mean_difference": -0.065, "mean_absolute_difference_as_percent_of_the_mean_size": 8.4, "mean_absolute_difference_in_changes_between_members_as_percent_of_their_mean_size": 18.8}}}]}